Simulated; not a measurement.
{"formula": "Mg2Rh", "space_group": "Pnma", "property": "plasma frequency and Fermi velocity", "method": {"name": "r²SCAN", "program": "The DFT code and BoltzTraP2 26.3.1", "known_error": "In our tests on 28 metals, its plasma frequencies missed the measured ones by 13% in the median and were mostly too high, most of all in the magnets Fe and FeSn, at 1.7 and 2.6 times the measured."}, "notes": ["BoltzTraP2 interpolated the bands from 472 irreducible k-points. The sums over the Fermi surface are at 300 K, without spin–orbit coupling. The plasma frequency is Drude's, unscreened. All electrons are taken to have one mean free path λ, which isn't calculated. Correlations that make electrons heavier are left out."], "caution": "The crystal's structure or ground state is in some doubt; see the notes after the results.", "values": {"plasma_frequency_eV": 4.52, "rms_fermi_velocity_1e5_m_per_s": 5.79, "resistivity_times_mean_free_path_1e-16_ohm_m2": 14.5, "lowest_plasma_frequency_eV": 4.11, "highest_plasma_frequency_eV": 4.86, "resistivity_times_mean_free_path_along_best_axis_1e-16_ohm_m2": 12.3, "resistivity_times_mean_free_path_along_worst_axis_1e-16_ohm_m2": 16.4}, "structure": {"cell": {"a": 5.542, "b": 4.315, "c": 8.255}, "sites": [["Mg", "4c", 0.0686, 0.25, 0.2108], ["Mg", "4c", 0.1672, 0.25, 0.5602], ["Rh", "4c", 0.1706, 0.25, 0.8856]], "relaxed_in": "r²SCAN", "starting_structure": "a calculated one from the Open Quantum Materials Database"}, "ground_state": {"method": "r²SCAN", "program": "dft", "energy_above_hull_meV_per_atom": 27, "magnetic_order": "none"}, "notes_on_the_results": {"notes": ["The plasma frequency is 4.86 eV along b, 4.56 along c and 4.11 along a, with a root mean square of 4.52. On their own k-mesh, these sums have 0.38 states per eV and atom at the Fermi level.", "The resistivity times λ is 12.3 × 10⁻¹⁶ Ω m² along b, 15.4 along c and 16.4 along a, with a harmonic mean of 14.5.", "The remaining notes are on the crystal's structure and ground state.", "The crystal lies 27 meV per atom above another structure of this formula, one from the Materials Project in space group I4/mmm."]}, "run_times": {"this_property": ["r²SCAN single point with band energies, 5 runs (12 atoms, 240 k-points): from 6 s (bands at 80 k-points) to 26 s (bands at 320 k-points) on 16 vCPUs, summing to 61 s.", "BoltzTraP2, band interpolation and Boltzmann transport, 3 runs (12 atoms, 5 bands): from 4 s (80 irreducible k-points) to 7 s (472 irreducible k-points) on 4 vCPUs (AMD EPYC), summing to 15 s.", "Together these used 17 vCPU-minutes."]}}